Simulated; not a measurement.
{"material": "NiAs₂ on Si(111)", "family": "metallic compounds on silicon and germanium", "design": {"semiconductor": "Si", "face": "(111)", "contact": "NiAs2"}, "name": "NiAs₂ on Si(111)", "semiconductor": "Si", "semiconductor_face": "(111)", "contact": "NiAs2", "contact_structure": "relaxed from COD 9012572", "contact_space_group": "Pnnm", "spin": "none, so any magnetic order is left out", "terminating_element": null, "segregated_element": null, "method": "Periodic cells of alternating semiconductor and contact, each with two interfaces and its own orientation of the contact, which takes the strain. The learned potential PET-MAD chose each cell's endings and arrangement. Our DFT code then relaxed all but the semiconductor's middle in r²SCAN (PAW, 480 eV). A barrier joins r²SCAN's Fermi level to the bulk's HSE06 band edges through the electrostatic potential in that middle, with spin–orbit coupling in the valence edge. It and the interface energy are means of the cell's two interfaces. The interface energy is against the bulk semiconductor and the strained contact, whose strain energy is the learned potential's, at the chemical potentials given, which are in the middle of any range that is left free, and against the pure element for any added atoms. That with no reservoir has each cell at the potentials that favour it least, of those that the two crystals allow. A relaxation has settled once its forces are under 0.12 eV/Å and the next step promises under 0.03 eV, or once they are under 0.35 eV/Å and two steps have gained under 0.03 eV.", "check_against_measurements": {"summary": "This method failed its comparison with measurements on such contacts. Against published barriers of 12 compound contacts on Si and Ge, half of them sputtered nitrides and most with one reading, it was 0.30 eV off (root mean square). The difference between two contacts was 0.36 eV off, which is worse than the 0.26 eV of predicting none, and had the right sign in only 7 of 18 pairs that differ by 0.2 eV or more. Three of the nitrides, including the worst miss, had an amorphous layer at the interface, which the calculation lacks, but it fails without them too. SiGe and interface energies are unchecked. So these values are this method's, and aren't known to be a real contact's.", "properties": {}}, "notes": ["arsenic's chemical potential is against its layers as r²SCAN relaxed them, which lie much further apart than in grey arsenic", "every interface is clean and at 0 K; the search lets the outer 3 to 4 Å of each crystal mix, which for a reactive metal can take up most or all of the contact, as that may be only 11 Å thick", "the search is short and can miss the lowest arrangement, and the barriers have no image lowering or band bending", "the k-mesh is shifted to leave out the zone's centre, so states at a band's very edge aren't sampled; a negative barrier means that the Fermi level lies in the band, and its size is rough", "VASP supplied the band edges' small steps from the k-mesh to the true extrema, and the spin–orbit shift"], "electron_barrier_eV": 0.65, "hole_barrier_eV": 0.47, "hse06_band_gap_eV": 1.12, "interface_energy_J_per_m2": 0.79, "interface_energy_with_no_reservoir_J_per_m2": 1.02, "values_are": "means over the cells", "cells_without_a_result": 0, "barrier_standard_error_eV": 0.07, "barrier_standard_error_is": "from the 0.14 eV by which such a contact's cells usually scatter", "chemical_potentials_against_the_elements_eV": {"Si": 0.0, "Ni": -0.42, "As": -0.21}, "cells": [{"contact_face": "(111)", "contact_strains_percent": [3.8, -3.0], "area_angstrom2": 76.9, "formula": "As40Ni23Si94", "electron_barrier_eV": 0.71, "hole_barrier_eV": 0.41, "interface_energy_J_per_m2": 0.72, "k_mesh": [4, 4, 1], "largest_force_eV_per_angstrom": 0.058, "relaxation_settled": true, "thickest_mixed_layer_angstrom": 0.0, "contact_atoms": 63, "contact_atoms_over_3.6_angstrom_from_the_semiconductors": 39, "structure_from_the_learned_potential": {"lattice_angstrom": [[-7.693, 0.0, 0.0], [1.923, -9.993, 0.0], [-2.368, 4.612, 37.518]], "species": ["Ni", "Ni", "As", "As", "As", "As", "Ni", "Ni", "As", "As", "As", "As", "Ni", "Ni", "Ni", "Si", "Si", "Si", "Si", "Si", "Si", "Si", "Si", "Si", "Si", "Si", "Si", "Si", "Si", "Si", "Si", "Si", "Si", "Si", "Si", "Si", "Si", "Si", "Si", "Si", "Si", "Si", "Si", "Si", "Si", "Si", "Si", "Si", "Si", "Si", "Si", "Si", "Si", "Si", "Si", "Si", "Si", "Si", "Si", "Si", "Si", "Si", "Si", "Si", "Si", "Si", "Si", "Si", "Si", "Si", "Si", "Si", "Si", "Si", "Si", "Si", "Si", "Si", "Si", "Si", "Si", "Si", "Si", "Si", "Si", "Si", "Si", "Si", "Si", "Si", "Si", "Si", "Si", "Si", "Si", "Si", "Si", "Si", "Si", "Si", "Si", "Si", "Si", "Si", "Si", "Si", "Si", "Si", "Si", "Ni", "Ni", "As", "As", "As", "As", "Ni", "Ni", "As", "As", "As", "As", "Ni", "Ni", "As", "As", "As", "As", "Ni", "Ni", "As", "As", "As", "As", "Ni", "Ni", "As", "As", "As", "As", "Ni", "Ni", "As", "As", "As", "As", "Ni", "Ni", "As", "As", "As", "As", "Ni", "Ni", "As", "As", "As", "As"], "cartesian_positions_angstrom": [[-2.814, -5.322, -14.956], [-7.619, -0.333, -14.925], [-1.343, -3.66, -14.102], [-4.268, -8.727, -13.921], [-4.028, -1.435, -13.969], [0.855, -6.46, -13.736], [-1.909, -9.08, -13.698], [-6.763, -4.123, -13.662], [-1.582, -6.815, -13.641], [-6.42, -1.831, -13.557], [-4.408, -4.464, -13.427], [0.452, -9.527, -13.248], [-2.904, -2.85, -12.549], [-5.905, -7.889, -11.968], [-3.673, -8.92, -11.656], [-1.925, -1.06, -11.452], [0.263, -4.512, -11.447], [-1.894, -7.558, -11.406], [-5.929, -1.196, -11.3], [-3.832, -4.544, -11.153], [-1.715, -3.438, -10.698], [-4.122, -6.846, -10.678], [0.236, -6.777, -10.67], [-5.789, -9.796, -10.621], [-3.863, 0.013, -10.617], [-5.704, -3.357, -10.389], [-1.899, -3.329, -8.313], [-3.872, -6.692, -8.305], [0.036, -6.676, -8.297], [1.917, -9.946, -8.258], [-3.856, 0.016, -8.25], [-5.764, -3.326, -8.098], [-1.919, -5.57, -7.522], [-0.012, -2.185, -7.463], [-3.81, -2.209, -7.46], [-0.006, -8.871, -7.455], [-3.851, -8.877, -7.448], [-5.76, -5.577, -7.438], [0.0, -2.221, -5.104], [0.0, -8.883, -5.104], [-3.846, -2.221, -5.104], [-3.846, -8.883, -5.104], [-5.77, -5.552, -5.104], [-1.923, -5.552, -5.104], [-5.77, -1.11, -4.318], [-5.77, -7.773, -4.318], [-1.923, -1.11, -4.318], [-1.923, -7.773, -4.318], [-3.846, -4.442, -4.318], [0.0, -4.442, -4.318], [-5.77, -1.11, -1.963], [-5.77, -7.773, -1.963], [-1.923, -1.11, -1.963], [-1.923, -7.773, -1.963], [-3.846, -4.442, -1.963], [0.0, -4.442, -1.963], [-3.846, 0.0, -1.178], [-3.846, -6.662, -1.178], [0.0, 0.0, -1.178], [0.0, -6.662, -1.178], [-1.923, -3.331, -1.178], [-5.77, -3.331, -1.178], [-3.846, 0.0, 1.178], [-3.846, -6.662, 1.178], [0.0, 0.0, 1.178], [0.0, -6.662, 1.178], [-1.923, -3.331, 1.178], [-5.77, -3.331, 1.178], [0.0, -8.883, 1.963], [-1.923, -5.552, 1.963], [-3.846, -8.883, 1.963], [-5.77, -5.552, 1.963], [0.0, -2.221, 1.963], [-3.846, -2.221, 1.963], [0.0, -8.883, 4.318], [-1.923, -5.552, 4.318], [-3.846, -8.883, 4.318], [-5.77, -5.552, 4.318], [0.0, -2.221, 4.318], [-3.846, -2.221, 4.318], [-5.77, -7.773, 5.104], [0.0, -4.442, 5.104], [-1.923, -7.773, 5.104], [-3.846, -4.442, 5.104], [-5.77, -1.11, 5.104], [-1.923, -1.11, 5.104], [-1.942, -7.741, 7.439], [-1.914, -1.148, 7.456], [-3.841, -4.449, 7.449], [0.02, -4.455, 7.455], [-5.804, -1.131, 7.465], [-5.777, -7.748, 7.522], [-1.93, -9.992, 8.082], [-1.907, -3.384, 8.245], [-5.752, -3.353, 8.281], [-0.027, -0.001, 8.295], [-0.046, -6.648, 8.296], [-3.828, -6.628, 8.326], [-1.988, -9.983, 10.369], [-1.897, -3.528, 10.606], [1.698, -9.875, 10.671], [-0.231, -6.526, 10.672], [-5.732, -3.352, 10.675], [-3.624, -6.472, 10.717], [-3.873, -8.794, 11.103], [-3.727, -2.184, 11.199], [-5.781, -5.655, 11.357], [-0.014, -2.271, 11.391], [-0.277, -8.804, 11.414], [-1.871, -5.438, 11.947], [-6.744, -0.502, 12.508], [-0.503, -3.827, 13.183], [-3.31, -8.91, 13.382], [-3.259, -1.6, 13.474], [-6.116, -6.547, 13.563], [-0.963, -9.265, 13.607], [-5.847, -4.303, 13.633], [-0.876, -6.919, 13.67], [-3.469, -4.695, 13.796], [-5.637, -1.959, 13.908], [1.302, -9.713, 14.059], [-2.051, -3.067, 14.861], [-4.907, -8.044, 14.898], [-0.603, -1.423, 15.818], [-3.43, -6.339, 15.669], [-6.168, -4.151, 15.969], [-1.334, -9.16, 15.988], [-5.945, -1.834, 16.238], [-1.121, -6.828, 16.108], [-3.76, -9.494, 16.391], [-0.904, -4.502, 16.351], [-3.588, -2.278, 16.6], [1.22, -7.257, 16.562], [-4.996, -5.602, 17.409], [-2.135, -0.615, 17.483], [1.27, -8.957, 18.316], [-3.553, -3.967, 18.349], [-6.262, -1.726, 18.579], [-1.429, -6.713, 18.482], [-4.089, -9.383, 18.729], [-1.206, -4.389, 18.729], [-3.841, -7.043, 18.876], [-0.979, -2.06, 18.97], [-1.755, -9.806, 19.136], [-6.549, -4.803, 19.106], [-5.107, -3.163, 20.046], [-0.277, -8.155, 19.971], [1.178, -6.498, 20.851], [-3.625, -1.509, 20.887], [-4.417, -9.269, 21.065], [-1.509, -4.269, 21.102], [-4.156, -6.94, 21.221], [-1.275, -1.946, 21.346], [-3.941, -4.617, 21.491], [0.849, -9.606, 21.472], [-1.808, -7.351, 21.639], [-6.654, -2.391, 21.771]]}, "structure_relaxed_in_r2scan": {"lattice_angstrom": [[-7.693, 0.0, 0.0], [1.923, -9.993, 0.0], [-2.406, 4.651, 37.536]], "species": ["Ni", "Ni", "As", "As", "As", "As", "Ni", "Ni", "As", "As", "As", "As", "Ni", "Ni", "Ni", "Si", "Si", "Si", "Si", "Si", "Si", "Si", "Si", "Si", "Si", "Si", "Si", "Si", "Si", "Si", "Si", "Si", "Si", "Si", "Si", "Si", "Si", "Si", "Si", "Si", "Si", "Si", "Si", "Si", "Si", "Si", "Si", "Si", "Si", "Si", "Si", "Si", "Si", "Si", "Si", "Si", "Si", "Si", "Si", "Si", "Si", "Si", "Si", "Si", "Si", "Si", "Si", "Si", "Si", "Si", "Si", "Si", "Si", "Si", "Si", "Si", "Si", "Si", "Si", "Si", "Si", "Si", "Si", "Si", "Si", "Si", "Si", "Si", "Si", "Si", "Si", "Si", "Si", "Si", "Si", "Si", "Si", "Si", "Si", "Si", "Si", "Si", "Si", "Si", "Si", "Si", "Si", "Si", "Si", "Ni", "Ni", "As", "As", "As", "As", "Ni", "Ni", "As", "As", "As", "As", "Ni", "Ni", "As", "As", "As", "As", "Ni", "Ni", "As", "As", "As", "As", "Ni", "Ni", "As", "As", "As", "As", "Ni", "Ni", "As", "As", "As", "As", "Ni", "Ni", "As", "As", "As", "As", "Ni", "Ni", "As", "As", "As", "As"], "cartesian_positions_angstrom": [[-2.798, -5.343, -14.972], [-7.609, -0.351, -14.932], [-1.305, -3.688, -14.118], [-4.251, -8.756, -13.938], [-4.024, -1.445, -13.979], [0.863, -6.494, -13.759], [-1.89, -9.09, -13.756], [-6.757, -4.155, -13.683], [-1.579, -6.832, -13.646], [-6.408, -1.845, -13.525], [-4.404, -4.47, -13.445], [0.435, -9.571, -13.255], [-2.863, -2.89, -12.593], [-5.935, -7.909, -11.994], [-3.686, -8.909, -11.642], [-1.923, -1.078, -11.422], [0.251, -4.518, -11.443], [-1.9, -7.587, -11.404], [-5.926, -1.186, -11.264], [-3.849, -4.503, -11.138], [-1.732, -3.453, -10.671], [-4.16, -6.83, -10.701], [0.242, -6.794, -10.679], [-5.814, -9.818, -10.606], [-3.874, -0.028, -10.63], [-5.738, -3.348, -10.372], [-1.906, -3.327, -8.296], [-3.887, -6.684, -8.325], [0.031, -6.676, -8.304], [1.918, -9.94, -8.254], [-3.859, 0.021, -8.262], [-5.778, -3.322, -8.083], [-1.93, -5.572, -7.529], [-0.023, -2.179, -7.456], [-3.818, -2.202, -7.46], [-0.01, -8.87, -7.454], [-3.851, -8.869, -7.45], [-5.768, -5.576, -7.438], [0.0, -2.221, -5.104], [0.0, -8.883, -5.104], [-3.846, -2.221, -5.104], [-3.846, -8.883, -5.104], [-5.77, -5.552, -5.104], [-1.923, -5.552, -5.104], [-5.77, -1.11, -4.318], [-5.77, -7.773, -4.318], [-1.923, -1.11, -4.318], [-1.923, -7.773, -4.318], [-3.846, -4.442, -4.318], [0.0, -4.442, -4.318], [-5.77, -1.11, -1.963], [-5.77, -7.773, -1.963], [-1.923, -1.11, -1.963], [-1.923, -7.773, -1.963], [-3.846, -4.442, -1.963], [0.0, -4.442, -1.963], [-3.846, 0.0, -1.178], [-3.846, -6.662, -1.178], [0.0, 0.0, -1.178], [0.0, -6.662, -1.178], [-1.923, -3.331, -1.178], [-5.77, -3.331, -1.178], [-3.846, 0.0, 1.178], [-3.846, -6.662, 1.178], [0.0, 0.0, 1.178], [0.0, -6.662, 1.178], [-1.923, -3.331, 1.178], [-5.77, -3.331, 1.178], [0.0, -8.883, 1.963], [-1.923, -5.552, 1.963], [-3.846, -8.883, 1.963], [-5.77, -5.552, 1.963], [0.0, -2.221, 1.963], [-3.846, -2.221, 1.963], [0.0, -8.883, 4.318], [-1.923, -5.552, 4.318], [-3.846, -8.883, 4.318], [-5.77, -5.552, 4.318], [0.0, -2.221, 4.318], [-3.846, -2.221, 4.318], [-5.77, -7.773, 5.104], [0.0, -4.442, 5.104], [-1.923, -7.773, 5.104], [-3.846, -4.442, 5.104], [-5.77, -1.11, 5.104], [-1.923, -1.11, 5.104], [-1.935, -7.748, 7.439], [-1.904, -1.158, 7.45], [-3.842, -4.465, 7.449], [0.021, -4.465, 7.456], [-5.794, -1.144, 7.463], [-5.768, -7.755, 7.528], [-1.916, -10.002, 8.068], [-1.911, -3.396, 8.234], [-5.749, -3.366, 8.287], [-0.017, -0.011, 8.277], [-0.04, -6.659, 8.307], [-3.818, -6.645, 8.341], [-1.959, -10.011, 10.356], [-1.871, -3.516, 10.583], [1.722, -9.876, 10.644], [-0.233, -6.529, 10.687], [-5.725, -3.351, 10.686], [-3.596, -6.495, 10.737], [-3.844, -8.845, 11.088], [-3.714, -2.206, 11.187], [-5.765, -5.662, 11.34], [-0.01, -2.256, 11.363], [-0.265, -8.816, 11.406], [-1.846, -5.421, 11.976], [-6.763, -0.464, 12.552], [-0.473, -3.774, 13.19], [-3.292, -8.909, 13.396], [-3.242, -1.577, 13.453], [-6.109, -6.529, 13.575], [-0.952, -9.23, 13.632], [-5.829, -4.293, 13.664], [-0.872, -6.884, 13.689], [-3.444, -4.681, 13.804], [-5.616, -1.958, 13.902], [1.282, -9.698, 14.075], [-2.042, -3.056, 14.865], [-4.904, -8.039, 14.902], [-0.599, -1.408, 15.828], [-3.421, -6.327, 15.673], [-6.152, -4.158, 15.986], [-1.326, -9.159, 15.992], [-5.935, -1.836, 16.236], [-1.117, -6.822, 16.111], [-3.75, -9.499, 16.389], [-0.902, -4.495, 16.36], [-3.58, -2.287, 16.6], [1.218, -7.265, 16.554], [-4.989, -5.609, 17.409], [-2.14, -0.618, 17.506], [1.265, -8.954, 18.33], [-3.558, -3.968, 18.377], [-6.268, -1.718, 18.578], [-1.437, -6.704, 18.482], [-4.102, -9.376, 18.73], [-1.21, -4.38, 18.732], [-3.851, -7.039, 18.882], [-0.988, -2.056, 18.983], [-1.774, -9.796, 19.133], [-6.555, -4.79, 19.086], [-5.125, -3.147, 20.049], [-0.289, -8.141, 19.961], [1.152, -6.476, 20.862], [-3.644, -1.49, 20.906], [-4.447, -9.247, 21.073], [-1.529, -4.256, 21.104], [-4.182, -6.924, 21.224], [-1.299, -1.93, 21.35], [-3.97, -4.598, 21.481], [0.821, -9.587, 21.485], [-1.828, -7.341, 21.646], [-6.684, -2.384, 21.778]]}}, {"contact_face": "(111)", "contact_strains_percent": [3.8, -3.0], "area_angstrom2": 76.9, "formula": "As40Ni21Si96", "electron_barrier_eV": 0.6, "hole_barrier_eV": 0.52, "interface_energy_J_per_m2": 0.76, "rough_electron_barriers_at_the_semiconductors_upper_and_lower_faces_from_the_field_in_its_middle_eV": [0.72, 0.49], "k_mesh": [4, 4, 1], "largest_force_eV_per_angstrom": 0.037, "relaxation_settled": true, "thickest_mixed_layer_angstrom": 0.5, "contact_atoms": 61, "contact_atoms_over_3.6_angstrom_from_the_semiconductors": 37, "structure_from_the_learned_potential": {"lattice_angstrom": [[-7.693, 0.0, 0.0], [1.923, -9.993, 0.0], [-2.691, 4.488, 37.969]], "species": ["As", "As", "As", "Ni", "Ni", "As", "As", "As", "Ni", "Ni", "As", "As", "As", "Ni", "As", "Ni", "As", "As", "As", "As", "Si", "Ni", "Si", "Si", "Si", "Si", "Si", "Si", "Si", "Si", "Si", "Si", "Si", "Si", "Si", "Si", "Si", "Si", "Si", "Si", "Si", "Si", "Si", "Si", "Si", "Si", "Si", "Si", "Si", "Si", "Si", "Si", "Si", "Si", "Si", "Si", "Si", "Si", "Si", "Si", "Si", "Si", "Si", "Si", "Si", "Si", "Si", "Si", "Si", "Si", "Si", "Si", "Si", "Si", "Si", "Si", "Si", "Si", "Si", "Si", "Si", "Si", "Si", "Si", "Si", "Si", "Si", "Si", "Si", "Si", "Si", "Si", "Si", "Si", "Si", "Si", "Si", "Si", "Si", "Si", "Si", "Si", "Si", "Si", "Si", "Si", "Si", "Si", "Si", "Si", "Si", "Si", "Si", "Si", "Si", "Si", "Si", "Ni", "Ni", "As", "As", "As", "As", "Ni", "Ni", "As", "As", "As", "As", "Ni", "Ni", "As", "As", "As", "As", "Ni", "Ni", "As", "As", "As", "As", "Ni", "Ni", "As", "As", "As", "As", "Ni", "Ni", "As", "As", "As", "As", "Ni", "Ni", "As", "As"], "cartesian_positions_angstrom": [[-2.611, -9.618, -16.841], [0.304, -4.586, -16.818], [-0.209, -9.25, -16.609], [0.068, -6.931, -16.692], [-4.708, -1.984, -16.677], [-4.954, -4.325, -16.34], [-7.107, -1.548, -16.346], [-2.297, -6.476, -16.223], [-0.854, -3.182, -15.277], [-3.697, -8.153, -15.277], [-5.246, -9.782, -14.62], [0.393, -6.991, -14.381], [-4.216, -2.202, -14.388], [0.183, -9.276, -14.311], [-2.216, -4.912, -14.313], [-4.534, -4.478, -13.879], [-1.944, -1.499, -13.857], [-4.959, -6.796, -13.735], [-1.929, -8.458, -13.65], [-6.889, -3.612, -13.633], [-6.079, -1.394, -13.285], [-1.065, -6.262, -12.757], [-3.945, -4.438, -11.574], [-0.05, -4.378, -11.51], [-5.564, -7.713, -11.496], [-1.886, -1.17, -11.449], [-1.957, -7.82, -11.334], [-5.739, -1.149, -11.072], [0.13, -6.682, -10.789], [-2.005, -3.367, -10.665], [-5.767, -9.948, -10.652], [-3.754, -0.028, -10.551], [-3.788, -6.58, -10.547], [-5.791, -3.423, -10.481], [0.005, -6.648, -8.359], [-1.933, -3.344, -8.29], [1.908, -9.959, -8.272], [-3.824, -6.649, -8.211], [-3.81, -0.01, -8.206], [-5.778, -3.356, -8.167], [-0.022, -2.206, -7.476], [-1.896, -5.546, -7.469], [-3.835, -8.886, -7.468], [0.008, -8.848, -7.462], [-5.776, -5.578, -7.45], [-3.837, -2.238, -7.449], [0.0, -2.221, -5.104], [0.0, -8.883, -5.104], [-3.846, -2.221, -5.104], [-3.846, -8.883, -5.104], [-5.77, -5.552, -5.104], [-1.923, -5.552, -5.104], [-5.77, -1.11, -4.318], [-5.77, -7.773, -4.318], [-1.923, -1.11, -4.318], [-1.923, -7.773, -4.318], [-3.846, -4.442, -4.318], [0.0, -4.442, -4.318], [-5.77, -1.11, -1.963], [-5.77, -7.773, -1.963], [-1.923, -1.11, -1.963], [-1.923, -7.773, -1.963], [-3.846, -4.442, -1.963], [0.0, -4.442, -1.963], [-3.846, 0.0, -1.178], [-3.846, -6.662, -1.178], [0.0, 0.0, -1.178], [0.0, -6.662, -1.178], [-1.923, -3.331, -1.178], [-5.77, -3.331, -1.178], [-3.846, 0.0, 1.178], [-3.846, -6.662, 1.178], [0.0, 0.0, 1.178], [0.0, -6.662, 1.178], [-1.923, -3.331, 1.178], [-5.77, -3.331, 1.178], [0.0, -8.883, 1.963], [-1.923, -5.552, 1.963], [-3.846, -8.883, 1.963], [-5.77, -5.552, 1.963], [0.0, -2.221, 1.963], [-3.846, -2.221, 1.963], [0.0, -8.883, 4.318], [-1.923, -5.552, 4.318], [-3.846, -8.883, 4.318], [-5.77, -5.552, 4.318], [0.0, -2.221, 4.318], [-3.846, -2.221, 4.318], [-5.77, -7.773, 5.104], [0.0, -4.442, 5.104], [-1.923, -7.773, 5.104], [-3.846, -4.442, 5.104], [-5.77, -1.11, 5.104], [-1.923, -1.11, 5.104], [-3.867, -4.46, 7.444], [-1.909, -7.777, 7.44], [-1.926, -1.093, 7.453], [-5.752, -7.778, 7.465], [0.005, -4.482, 7.474], [-5.798, -1.072, 7.507], [-1.942, -3.342, 8.135], [-5.772, -3.314, 8.239], [-3.814, -6.675, 8.261], [-1.91, -9.973, 8.266], [0.008, -6.724, 8.273], [1.872, -9.96, 8.343], [-1.99, -3.379, 10.441], [-5.931, -3.255, 10.586], [-3.713, -6.698, 10.645], [0.005, -6.95, 10.636], [-1.82, -9.87, 10.641], [1.615, -9.811, 10.748], [-5.759, -5.653, 11.145], [-0.219, -2.14, 11.227], [-3.814, -2.223, 11.353], [-3.908, -8.97, 11.4], [-1.746, -5.529, 11.419], [-0.14, -8.916, 11.972], [-4.946, -3.86, 12.52], [-3.388, -0.639, 13.184], [-6.364, -5.52, 13.414], [-0.646, -2.788, 13.499], [-3.568, -7.84, 13.597], [-1.037, -5.121, 13.616], [-5.747, -0.082, 13.678], [-1.142, -7.478, 13.683], [-5.979, -2.396, 13.938], [1.474, -9.662, 13.879], [-3.328, -4.661, 14.004], [-1.848, -1.329, 14.902], [-4.77, -6.346, 14.943], [1.451, -8.029, 15.748], [-3.314, -2.984, 15.802], [-0.653, -5.22, 16.001], [-5.431, -0.228, 16.014], [-0.864, -7.557, 16.136], [-5.658, -2.554, 16.258], [-1.079, -9.886, 16.38], [-5.921, -4.888, 16.42], [-3.202, -7.136, 16.592], [-0.312, -2.108, 16.633], [-1.778, -3.772, 17.483], [-4.672, -8.779, 17.473], [-0.353, -0.426, 18.392], [-3.256, -5.423, 18.329], [-0.538, -7.671, 18.51], [-5.348, -2.662, 18.591], [-0.769, -9.994, 18.765], [-5.597, -5.003, 18.764], [-2.934, -2.333, 18.95], [-5.815, -7.339, 18.944], [-3.115, -9.581, 19.162], [-0.228, -4.567, 19.159], [-1.708, -6.232, 19.972], [-6.504, -1.222, 20.069], [-0.254, -2.87, 20.936], [-3.127, -7.905, 20.921]]}, "structure_relaxed_in_r2scan": {"lattice_angstrom": [[-7.693, 0.0, 0.0], [1.923, -9.993, 0.0], [-2.658, 4.473, 37.972]], "species": ["As", "As", "As", "Ni", "Ni", "As", "As", "As", "Ni", "Ni", "As", "As", "As", "Ni", "As", "Ni", "As", "As", "As", "As", "Si", "Ni", "Si", "Si", "Si", "Si", "Si", "Si", "Si", "Si", "Si", "Si", "Si", "Si", "Si", "Si", "Si", "Si", "Si", "Si", "Si", "Si", "Si", "Si", "Si", "Si", "Si", "Si", "Si", "Si", "Si", "Si", "Si", "Si", "Si", "Si", "Si", "Si", "Si", "Si", "Si", "Si", "Si", "Si", "Si", "Si", "Si", "Si", "Si", "Si", "Si", "Si", "Si", "Si", "Si", "Si", "Si", "Si", "Si", "Si", "Si", "Si", "Si", "Si", "Si", "Si", "Si", "Si", "Si", "Si", "Si", "Si", "Si", "Si", "Si", "Si", "Si", "Si", "Si", "Si", "Si", "Si", "Si", "Si", "Si", "Si", "Si", "Si", "Si", "Si", "Si", "Si", "Si", "Si", "Si", "Si", "Si", "Ni", "Ni", "As", "As", "As", "As", "Ni", "Ni", "As", "As", "As", "As", "Ni", "Ni", "As", "As", "As", "As", "Ni", "Ni", "As", "As", "As", "As", "Ni", "Ni", "As", "As", "As", "As", "Ni", "Ni", "As", "As", "As", "As", "Ni", "Ni", "As", "As"], "cartesian_positions_angstrom": [[-2.622, -9.624, -16.854], [0.298, -4.596, -16.836], [-0.214, -9.269, -16.619], [0.059, -6.942, -16.717], [-4.714, -1.993, -16.694], [-4.955, -4.339, -16.334], [-7.104, -1.556, -16.358], [-2.294, -6.469, -16.219], [-0.864, -3.182, -15.299], [-3.684, -8.162, -15.294], [-5.228, -9.792, -14.617], [0.395, -6.994, -14.406], [-4.215, -2.23, -14.414], [0.183, -9.283, -14.342], [-2.229, -4.901, -14.293], [-4.535, -4.494, -13.891], [-1.96, -1.505, -13.875], [-4.95, -6.82, -13.739], [-1.924, -8.458, -13.657], [-6.899, -3.671, -13.634], [-6.082, -1.424, -13.306], [-1.03, -6.264, -12.777], [-3.951, -4.437, -11.579], [-0.045, -4.372, -11.474], [-5.566, -7.718, -11.478], [-1.893, -1.164, -11.448], [-1.951, -7.786, -11.326], [-5.738, -1.15, -11.081], [0.122, -6.684, -10.768], [-2.013, -3.365, -10.665], [-5.767, -9.951, -10.651], [-3.762, -0.009, -10.565], [-3.79, -6.57, -10.533], [-5.782, -3.421, -10.48], [0.001, -6.646, -8.346], [-1.942, -3.338, -8.287], [1.898, -9.964, -8.273], [-3.827, -6.643, -8.202], [-3.81, -0.01, -8.215], [-5.779, -3.357, -8.165], [-0.025, -2.209, -7.478], [-1.898, -5.54, -7.467], [-3.84, -8.888, -7.477], [0.006, -8.847, -7.461], [-5.781, -5.576, -7.445], [-3.842, -2.234, -7.449], [0.0, -2.221, -5.104], [0.0, -8.883, -5.104], [-3.846, -2.221, -5.104], [-3.846, -8.883, -5.104], [-5.77, -5.552, -5.104], [-1.923, -5.552, -5.104], [-5.77, -1.11, -4.318], [-5.77, -7.773, -4.318], [-1.923, -1.11, -4.318], [-1.923, -7.773, -4.318], [-3.846, -4.442, -4.318], [0.0, -4.442, -4.318], [-5.77, -1.11, -1.963], [-5.77, -7.773, -1.963], [-1.923, -1.11, -1.963], [-1.923, -7.773, -1.963], [-3.846, -4.442, -1.963], [0.0, -4.442, -1.963], [-3.846, 0.0, -1.178], [-3.846, -6.662, -1.178], [0.0, 0.0, -1.178], [0.0, -6.662, -1.178], [-1.923, -3.331, -1.178], [-5.77, -3.331, -1.178], [-3.846, 0.0, 1.178], [-3.846, -6.662, 1.178], [0.0, 0.0, 1.178], [0.0, -6.662, 1.178], [-1.923, -3.331, 1.178], [-5.77, -3.331, 1.178], [0.0, -8.883, 1.963], [-1.923, -5.552, 1.963], [-3.846, -8.883, 1.963], [-5.77, -5.552, 1.963], [0.0, -2.221, 1.963], [-3.846, -2.221, 1.963], [0.0, -8.883, 4.318], [-1.923, -5.552, 4.318], [-3.846, -8.883, 4.318], [-5.77, -5.552, 4.318], [0.0, -2.221, 4.318], [-3.846, -2.221, 4.318], [-5.77, -7.773, 5.104], [0.0, -4.442, 5.104], [-1.923, -7.773, 5.104], [-3.846, -4.442, 5.104], [-5.77, -1.11, 5.104], [-1.923, -1.11, 5.104], [-3.865, -4.463, 7.448], [-1.905, -7.771, 7.443], [-1.928, -1.092, 7.451], [-5.752, -7.773, 7.47], [0.01, -4.475, 7.475], [-5.802, -1.067, 7.508], [-1.94, -3.339, 8.128], [-5.769, -3.308, 8.231], [-3.807, -6.676, 8.279], [-1.913, -9.97, 8.262], [0.011, -6.71, 8.29], [1.867, -9.959, 8.345], [-1.995, -3.372, 10.429], [-5.934, -3.245, 10.575], [-3.72, -6.685, 10.675], [-0.004, -6.947, 10.661], [-1.825, -9.871, 10.639], [1.608, -9.81, 10.751], [-5.765, -5.631, 11.142], [-0.222, -2.134, 11.216], [-3.826, -2.222, 11.327], [-3.914, -8.984, 11.388], [-1.744, -5.511, 11.423], [-0.151, -8.913, 11.971], [-4.973, -3.844, 12.534], [-3.394, -0.663, 13.166], [-6.378, -5.484, 13.425], [-0.663, -2.79, 13.491], [-3.552, -7.833, 13.617], [-1.048, -5.131, 13.638], [-5.762, -0.071, 13.681], [-1.126, -7.484, 13.685], [-6.011, -2.39, 13.938], [1.457, -9.66, 13.86], [-3.318, -4.667, 13.968], [-1.848, -1.328, 14.902], [-4.768, -6.328, 14.94], [1.456, -8.028, 15.736], [-3.308, -3.001, 15.787], [-0.662, -5.216, 15.995], [-5.427, -0.219, 16.019], [-0.859, -7.561, 16.128], [-5.66, -2.541, 16.25], [-1.074, -9.888, 16.375], [-5.936, -4.873, 16.416], [-3.207, -7.123, 16.573], [-0.314, -2.092, 16.628], [-1.766, -3.77, 17.483], [-4.667, -8.782, 17.465], [-0.336, -0.428, 18.417], [-3.251, -5.423, 18.339], [-0.519, -7.682, 18.491], [-5.336, -2.678, 18.588], [-0.756, -9.999, 18.759], [-5.587, -5.008, 18.762], [-2.915, -2.342, 18.945], [-5.8, -7.345, 18.936], [-3.105, -9.603, 19.129], [-0.218, -4.581, 19.15], [-1.693, -6.261, 19.949], [-6.486, -1.249, 20.07], [-0.233, -2.899, 20.943], [-3.1, -7.932, 20.908]]}}, {"contact_face": "(100)", "contact_strains_percent": [-0.0, -6.4], "area_angstrom2": 38.4, "formula": "As24Ni16Si46", "electron_barrier_eV": 0.59, "hole_barrier_eV": 0.53, "interface_energy_J_per_m2": 0.79, "depth_of_the_deepest_atom_whose_bonding_differs_from_the_bulks_angstrom": 3.9, "k_mesh": [6, 6, 1], "largest_force_eV_per_angstrom": 0.081, "relaxation_settled": true, "thickest_mixed_layer_angstrom": 1.4, "contact_atoms": 40, "contact_atoms_over_3.6_angstrom_from_the_semiconductors": 26, "structure_from_the_learned_potential": {"lattice_angstrom": [[0.0, 6.662, 0.0], [-5.77, -3.331, 0.0], [-1.051, -2.636, 39.47]], "species": ["Ni", "Ni", "As", "As", "As", "As", "Ni", "Ni", "Si", "Ni", "Si", "Si", "Si", "Si", "Ni", "Si", "Si", "Si", "Si", "Si", "Si", "Si", "Si", "Si", "Si", "Si", "Si", "Si", "Si", "Si", "Si", "Si", "Si", "Si", "Si", "Si", "Si", "Si", "Si", "Si", "Si", "Si", "Si", "Si", "Si", "Si", "Si", "Si", "Si", "Si", "Si", "Si", "Si", "Si", "Si", "Si", "Ni", "Ni", "As", "As", "As", "As", "Ni", "Ni", "As", "As", "As", "As", "Ni", "Ni", "As", "As", "As", "As", "Ni", "Ni", "As", "As", "As", "As", "Ni", "Ni", "As", "As", "As", "As"], "cartesian_positions_angstrom": [[-1.774, 2.086, -14.93], [-4.686, 0.4, -14.884], [-2.588, 4.056, -13.908], [-0.412, 5.215, -13.716], [-5.529, -1.383, -13.625], [-2.896, 0.819, -13.34], [-3.886, 4.426, -11.864], [-1.908, -0.688, -11.756], [-3.64, 2.214, -11.573], [-5.68, 1.281, -11.321], [-0.102, 2.383, -11.353], [-1.996, 3.865, -10.622], [-0.013, 0.087, -10.6], [-3.751, -0.03, -10.556], [-1.883, 1.51, -10.24], [-1.936, 3.335, -8.306], [-5.742, 3.319, -8.246], [-3.846, -0.04, -8.214], [-1.916, 1.094, -7.497], [-0.002, 4.421, -7.47], [-3.84, 4.413, -7.438], [-1.923, 1.11, -5.104], [-3.846, -2.221, -5.104], [0.0, 4.442, -5.104], [0.0, 2.221, -4.318], [-1.923, -1.11, -4.318], [-3.846, 2.221, -4.318], [0.0, 2.221, -1.963], [-1.923, -1.11, -1.963], [-3.846, 2.221, -1.963], [-3.846, 0.0, -1.178], [0.0, 6.662, -1.178], [-1.923, 3.331, -1.178], [-3.846, 0.0, 1.178], [0.0, 6.662, 1.178], [-1.923, 3.331, 1.178], [-1.923, 1.11, 1.963], [-3.846, -2.221, 1.963], [0.0, 4.442, 1.963], [-1.923, 1.11, 4.318], [-3.846, -2.221, 4.318], [0.0, 4.442, 4.318], [0.0, 2.221, 5.104], [-1.923, -1.11, 5.104], [-3.846, 2.221, 5.104], [-1.94, -1.102, 7.46], [-3.839, 2.236, 7.462], [-0.017, 2.188, 7.468], [-3.889, 0.017, 8.209], [-1.905, 3.355, 8.274], [-5.772, 3.28, 8.278], [-4.01, 0.086, 10.549], [-1.581, 3.472, 10.614], [-5.768, 3.068, 10.638], [-1.911, 1.049, 11.061], [-3.924, -2.209, 11.253], [-5.664, 1.066, 11.936], [-2.753, 2.868, 12.442], [-4.637, -0.827, 13.11], [-1.81, 1.009, 13.41], [-4.698, 2.552, 13.664], [-1.608, 4.375, 13.725], [-2.855, -0.569, 14.722], [-5.693, -2.24, 14.739], [-0.954, 2.989, 15.67], [-3.945, 1.28, 15.663], [-1.009, -0.392, 16.242], [-3.883, -2.06, 16.206], [-2.817, 2.761, 17.156], [-5.709, 1.103, 17.217], [-1.761, 0.922, 18.155], [-4.636, -0.754, 18.144], [-4.632, 2.588, 18.692], [-1.761, 4.246, 18.693], [-5.701, -2.23, 19.655], [-2.832, -0.569, 19.656], [-0.995, 2.952, 20.617], [-3.902, 1.275, 20.618], [-1.001, -0.402, 21.15], [-3.89, -2.038, 21.185], [-2.811, 2.769, 22.087], [-5.722, 1.092, 22.164], [-1.753, 0.916, 23.043], [-4.669, -0.742, 23.127], [-4.594, 2.609, 23.615], [-1.771, 4.184, 23.731]]}, "structure_relaxed_in_r2scan": {"lattice_angstrom": [[0.0, 6.662, 0.0], [-5.77, -3.331, 0.0], [-0.996, -2.62, 39.497]], "species": ["Ni", "Ni", "As", "As", "As", "As", "Ni", "Ni", "Si", "Ni", "Si", "Si", "Si", "Si", "Ni", "Si", "Si", "Si", "Si", "Si", "Si", "Si", "Si", "Si", "Si", "Si", "Si", "Si", "Si", "Si", "Si", "Si", "Si", "Si", "Si", "Si", "Si", "Si", "Si", "Si", "Si", "Si", "Si", "Si", "Si", "Si", "Si", "Si", "Si", "Si", "Si", "Si", "Si", "Si", "Si", "Si", "Ni", "Ni", "As", "As", "As", "As", "Ni", "Ni", "As", "As", "As", "As", "Ni", "Ni", "As", "As", "As", "As", "Ni", "Ni", "As", "As", "As", "As", "Ni", "Ni", "As", "As", "As", "As"], "cartesian_positions_angstrom": [[-1.838, 2.061, -14.962], [-4.717, 0.38, -14.905], [-2.598, 4.044, -13.937], [-0.418, 5.242, -13.759], [-5.542, -1.461, -13.641], [-2.93, 0.795, -13.35], [-3.879, 4.453, -11.81], [-1.901, -0.66, -11.744], [-3.598, 2.223, -11.552], [-5.667, 1.278, -11.373], [-0.112, 2.378, -11.383], [-1.982, 3.909, -10.601], [0.015, 0.093, -10.586], [-3.758, -0.024, -10.564], [-1.848, 1.57, -10.183], [-1.931, 3.328, -8.302], [-5.74, 3.304, -8.243], [-3.85, -0.062, -8.221], [-1.913, 1.072, -7.491], [0.005, 4.403, -7.466], [-3.835, 4.396, -7.432], [-1.923, 1.11, -5.104], [-3.846, -2.221, -5.104], [0.0, 4.442, -5.104], [0.0, 2.221, -4.318], [-1.923, -1.11, -4.318], [-3.846, 2.221, -4.318], [0.0, 2.221, -1.963], [-1.923, -1.11, -1.963], [-3.846, 2.221, -1.963], [-3.846, 0.0, -1.178], [0.0, 6.662, -1.178], [-1.923, 3.331, -1.178], [-3.846, 0.0, 1.178], [0.0, 6.662, 1.178], [-1.923, 3.331, 1.178], [-1.923, 1.11, 1.963], [-3.846, -2.221, 1.963], [0.0, 4.442, 1.963], [-1.923, 1.11, 4.318], [-3.846, -2.221, 4.318], [0.0, 4.442, 4.318], [0.0, 2.221, 5.104], [-1.923, -1.11, 5.104], [-3.846, 2.221, 5.104], [-1.957, -1.086, 7.453], [-3.87, 2.24, 7.465], [-0.033, 2.197, 7.462], [-3.906, 0.02, 8.212], [-1.923, 3.362, 8.243], [-5.798, 3.293, 8.289], [-4.033, 0.049, 10.557], [-1.602, 3.445, 10.572], [-5.798, 3.056, 10.661], [-1.96, 1.05, 11.076], [-3.93, -2.246, 11.247], [-5.71, 1.016, 11.933], [-2.645, 2.895, 12.462], [-4.599, -0.842, 13.098], [-1.783, 1.014, 13.453], [-4.696, 2.549, 13.632], [-1.583, 4.387, 13.787], [-2.834, -0.572, 14.744], [-5.659, -2.237, 14.747], [-0.93, 2.979, 15.691], [-3.924, 1.29, 15.636], [-0.972, -0.397, 16.245], [-3.862, -2.06, 16.21], [-2.804, 2.758, 17.156], [-5.689, 1.092, 17.229], [-1.746, 0.917, 18.167], [-4.62, -0.763, 18.15], [-4.62, 2.579, 18.698], [-1.749, 4.244, 18.695], [-5.677, -2.233, 19.654], [-2.82, -0.58, 19.662], [-0.984, 2.941, 20.619], [-3.877, 1.268, 20.634], [-0.982, -0.403, 21.15], [-3.883, -2.037, 21.192], [-2.793, 2.77, 22.088], [-5.713, 1.084, 22.158], [-1.747, 0.915, 23.054], [-4.672, -0.744, 23.124], [-4.576, 2.609, 23.623], [-1.786, 4.192, 23.705]]}}, {"contact_face": "(110)", "contact_strains_percent": [2.9, -6.4], "area_angstrom2": 51.3, "formula": "As26Ni19Si58", "electron_barrier_eV": 0.7, "hole_barrier_eV": 0.42, "interface_energy_J_per_m2": 0.9, "rough_electron_barriers_at_the_semiconductors_upper_and_lower_faces_from_the_field_in_its_middle_eV": [0.62, 0.78], "depth_of_the_deepest_atom_whose_bonding_differs_from_the_bulks_angstrom": 4.0, "k_mesh": [4, 4, 1], "largest_force_eV_per_angstrom": 0.101, "relaxation_settled": true, "thickest_mixed_layer_angstrom": 0.6, "contact_atoms": 45, "contact_atoms_over_3.6_angstrom_from_the_semiconductors": 24, "structure_from_the_learned_potential": {"lattice_angstrom": [[0.0, 6.662, 0.0], [-7.693, 0.0, 0.0], [0.458, -1.099, 35.784]], "species": ["As", "As", "As", "As", "As", "As", "As", "As", "Ni", "Ni", "Ni", "Ni", "Si", "Si", "Ni", "Si", "Si", "Si", "Si", "Si", "Si", "Si", "Si", "Si", "Si", "Si", "Si", "Si", "Si", "Si", "Si", "Si", "Si", "Si", "Si", "Si", "Si", "Si", "Si", "Si", "Si", "Si", "Si", "Si", "Si", "Si", "Si", "Si", "Si", "Si", "Si", "Si", "Si", "Si", "Si", "Si", "Si", "Si", "Si", "Si", "Si", "Si", "Si", "Si", "Si", "Si", "Si", "Si", "Si", "Si", "Si", "Ni", "Ni", "As", "As", "Ni", "Ni", "Ni", "Ni", "As", "As", "As", "As", "As", "As", "As", "As", "Ni", "Ni", "Ni", "Ni", "As", "As", "As", "As", "As", "As", "As", "As", "Ni", "Ni", "Ni", "Ni"], "cartesian_positions_angstrom": [[-3.153, 2.379, -13.542], [-3.147, 5.708, -13.52], [-5.81, 4.025, -12.61], [-5.831, 0.698, -12.578], [-0.505, 4.075, -12.181], [-0.604, 0.774, -12.009], [-3.233, 2.439, -11.019], [-3.149, 5.58, -10.986], [-4.916, 3.993, -10.464], [-4.752, 0.64, -10.524], [-0.936, 2.588, -10.537], [-0.799, 5.62, -10.552], [-6.312, 5.731, -10.256], [-6.399, 2.288, -10.207], [-2.284, 0.713, -9.694], [-0.165, -0.058, -8.379], [-1.72, 3.311, -8.422], [-5.675, 3.457, -8.219], [-3.957, 6.722, -8.27], [-1.985, 1.193, -7.428], [-5.892, 1.145, -7.513], [-3.675, 4.461, -7.528], [-7.638, 4.469, -7.417], [-5.77, 1.11, -5.104], [0.0, 4.442, -5.104], [-1.923, 1.11, -5.104], [-3.846, 4.442, -5.104], [-3.846, 2.221, -4.318], [-5.77, 5.552, -4.318], [0.0, 2.221, -4.318], [-1.923, 5.552, -4.318], [-3.846, 2.221, -1.963], [-5.77, 5.552, -1.963], [0.0, 2.221, -1.963], [-1.923, 5.552, -1.963], [-1.923, 3.331, -1.178], [-3.846, 6.662, -1.178], [-5.77, 3.331, -1.178], [0.0, 6.662, -1.178], [-1.923, 3.331, 1.178], [-3.846, 6.662, 1.178], [-5.77, 3.331, 1.178], [0.0, 6.662, 1.178], [0.0, 4.442, 1.963], [-1.923, 1.11, 1.963], [-3.846, 4.442, 1.963], [-5.77, 1.11, 1.963], [0.0, 4.442, 4.318], [-1.923, 1.11, 4.318], [-3.846, 4.442, 4.318], [-5.77, 1.11, 4.318], [-5.77, 5.552, 5.104], [0.0, 2.221, 5.104], [-1.923, 5.552, 5.104], [-3.846, 2.221, 5.104], [-7.693, 2.236, 7.449], [-1.943, 5.577, 7.458], [-5.745, 5.511, 7.475], [-3.881, 2.186, 7.474], [-1.961, 3.342, 8.155], [-7.662, 6.663, 8.157], [-5.774, 3.299, 8.33], [-3.867, 6.645, 8.353], [-7.608, 0.06, 10.468], [-1.979, 3.403, 10.469], [-5.822, 3.324, 10.742], [-3.818, 0.065, 10.767], [-1.796, 1.193, 11.195], [-0.098, 4.525, 11.227], [-3.85, 4.41, 11.497], [-5.842, 1.097, 11.671], [-4.618, 6.168, 12.878], [-4.84, 3.018, 12.98], [-1.002, 1.282, 13.41], [-0.789, 4.61, 13.479], [-6.331, 1.181, 13.982], [-2.426, 3.013, 14.106], [-2.388, 6.204, 14.13], [-6.326, 4.676, 14.254], [-3.983, 1.267, 14.441], [-4.049, 4.614, 14.589], [-6.679, 2.875, 15.607], [-6.716, 6.338, 15.714], [-1.412, 2.934, 16.182], [-1.424, 6.284, 16.21], [-4.098, 4.611, 17.149], [-4.089, 1.276, 17.045], [-5.637, 2.921, 17.771], [-5.634, 6.296, 17.8], [-1.798, 4.607, 17.823], [-1.818, 1.283, 17.814], [-7.2, 4.604, 18.439], [-7.22, 1.283, 18.455], [-2.199, 2.944, 19.442], [-2.186, 6.279, 19.455], [-4.596, 2.939, 19.896], [-4.583, 6.274, 19.905], [-7.257, 4.628, 20.893], [-7.262, 1.27, 20.903], [-1.138, 2.955, 21.532], [-1.142, 6.279, 21.586], [-4.967, 4.608, 21.537], [-4.967, 1.267, 21.538]]}, "structure_relaxed_in_r2scan": {"lattice_angstrom": [[0.0, 6.662, 0.0], [-7.693, 0.0, 0.0], [0.411, -1.12, 35.811]], "species": ["As", "As", "As", "As", "As", "As", "As", "As", "Ni", "Ni", "Ni", "Ni", "Si", "Si", "Ni", "Si", "Si", "Si", "Si", "Si", "Si", "Si", "Si", "Si", "Si", "Si", "Si", "Si", "Si", "Si", "Si", "Si", "Si", "Si", "Si", "Si", "Si", "Si", "Si", "Si", "Si", "Si", "Si", "Si", "Si", "Si", "Si", "Si", "Si", "Si", "Si", "Si", "Si", "Si", "Si", "Si", "Si", "Si", "Si", "Si", "Si", "Si", "Si", "Si", "Si", "Si", "Si", "Si", "Si", "Si", "Si", "Ni", "Ni", "As", "As", "Ni", "Ni", "Ni", "Ni", "As", "As", "As", "As", "As", "As", "As", "As", "Ni", "Ni", "Ni", "Ni", "As", "As", "As", "As", "As", "As", "As", "As", "Ni", "Ni", "Ni", "Ni"], "cartesian_positions_angstrom": [[-3.132, 2.404, -13.557], [-3.128, 5.724, -13.51], [-5.807, 4.039, -12.658], [-5.79, 0.722, -12.648], [-0.494, 4.099, -12.196], [-0.502, 0.796, -12.107], [-3.192, 2.44, -11.051], [-3.118, 5.591, -10.99], [-4.911, 3.966, -10.524], [-4.757, 0.652, -10.582], [-0.921, 2.545, -10.571], [-0.754, 5.719, -10.605], [-6.281, 5.746, -10.248], [-6.405, 2.267, -10.171], [-2.343, 0.725, -9.666], [-0.213, -0.073, -8.368], [-1.703, 3.269, -8.432], [-5.669, 3.47, -8.215], [-4.002, 6.726, -8.276], [-2.002, 1.165, -7.41], [-5.938, 1.125, -7.5], [-3.665, 4.448, -7.532], [-7.646, 4.454, -7.416], [-5.77, 1.11, -5.104], [0.0, 4.442, -5.104], [-1.923, 1.11, -5.104], [-3.846, 4.442, -5.104], [-3.846, 2.221, -4.318], [-5.77, 5.552, -4.318], [0.0, 2.221, -4.318], [-1.923, 5.552, -4.318], [-3.846, 2.221, -1.963], [-5.77, 5.552, -1.963], [0.0, 2.221, -1.963], [-1.923, 5.552, -1.963], [-1.923, 3.331, -1.178], [-3.846, 6.662, -1.178], [-5.77, 3.331, -1.178], [0.0, 6.662, -1.178], [-1.923, 3.331, 1.178], [-3.846, 6.662, 1.178], [-5.77, 3.331, 1.178], [0.0, 6.662, 1.178], [0.0, 4.442, 1.963], [-1.923, 1.11, 1.963], [-3.846, 4.442, 1.963], [-5.77, 1.11, 1.963], [0.0, 4.442, 4.318], [-1.923, 1.11, 4.318], [-3.846, 4.442, 4.318], [-5.77, 1.11, 4.318], [-5.77, 5.552, 5.104], [0.0, 2.221, 5.104], [-1.923, 5.552, 5.104], [-3.846, 2.221, 5.104], [-7.684, 2.233, 7.451], [-1.945, 5.578, 7.462], [-5.74, 5.514, 7.47], [-3.873, 2.188, 7.465], [-1.953, 3.338, 8.15], [-7.659, 6.656, 8.158], [-5.762, 3.296, 8.316], [-3.87, 6.65, 8.348], [-7.601, 0.056, 10.474], [-1.958, 3.389, 10.466], [-5.779, 3.319, 10.724], [-3.826, 0.065, 10.764], [-1.8, 1.175, 11.195], [-0.064, 4.501, 11.217], [-3.821, 4.416, 11.483], [-5.848, 1.101, 11.683], [-4.6, 6.181, 12.887], [-4.852, 3.059, 12.97], [-1.002, 1.295, 13.411], [-0.772, 4.617, 13.472], [-6.347, 1.22, 13.998], [-2.416, 3.047, 14.127], [-2.376, 6.185, 14.152], [-6.336, 4.664, 14.28], [-4.011, 1.277, 14.412], [-4.067, 4.622, 14.614], [-6.698, 2.884, 15.648], [-6.717, 6.341, 15.73], [-1.424, 2.957, 16.205], [-1.432, 6.278, 16.23], [-4.089, 4.613, 17.169], [-4.075, 1.282, 17.018], [-5.634, 2.916, 17.782], [-5.634, 6.315, 17.813], [-1.789, 4.607, 17.852], [-1.806, 1.293, 17.825], [-7.191, 4.616, 18.432], [-7.222, 1.286, 18.465], [-2.21, 2.943, 19.465], [-2.197, 6.29, 19.471], [-4.595, 2.937, 19.886], [-4.59, 6.282, 19.902], [-7.278, 4.616, 20.886], [-7.282, 1.287, 20.905], [-1.16, 2.96, 21.541], [-1.156, 6.284, 21.586], [-4.992, 4.607, 21.521], [-4.989, 1.271, 21.527]]}}], "notes_on_the_results": {"notes": ["the search could add or remove atoms at the chemical potentials given, as if from a reservoir, and the interface energy includes what that gained; had the two crystals been their only source, with pure elements left over, the same cells would give 1.02 J/m², or less if those elements reacted in turn"]}, "run_times": ["structure search with the learned potential PET-MAD, 6 runs (86 to 210 atoms): 276 to 1,009 s each on 16 vCPUs (AMD EPYC, Intel Xeon).", "r²SCAN relaxation in our DFT code, 4 runs (86 to 157 atoms): 57 to 167 s each on 16 vCPUs (AMD EPYC, Intel Xeon).", "r²SCAN single point in our DFT code (157 atoms): 1,132 s on 16 vCPUs (AMD EPYC).", "r²SCAN single point in our DFT code, 3 runs (86 to 157 atoms): 73 to 559 s each on 16 vCPUs (AMD EPYC, Intel Xeon)."]}